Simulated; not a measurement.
{"formula": "BaCo(PO4)F", "space_group": "P2_12_12_1", "property": "refractive index and optical absorption", "method": {"name": "r²SCAN+U by independent particles, moved to HSE06's gap, without excitons, local fields, phonons or spin–orbit coupling", "program": "dft", "known_error": "We have no test on magnets, and in our tests on 54 other crystals with direct gaps over 1.2 eV, it missed the refractive index measured below the gap by 3% on average."}, "notes": ["In a magnet one shift for all transitions is crude, and those within an ion's own shell, which colour many such crystals, are missing.", "The onsets share the error of HSE06's gap. In our tests on 44 magnetic insulators of 3d metals, HSE06 missed the measured gap, mostly an edge of absorption, by 0.7 eV on average, and was usually too wide.", "The remaining notes are on the crystal's structure and ground state.", "In our tests on oxides, the gap in r²SCAN with a U missed measured ones by 0.5 eV on average, and was about as often too wide as too narrow.", "r²SCAN+U can choose the wrong magnetic order, or give one to a crystal that really has none."], "structure": {"cell": {"a": 4.823, "b": 9.058, "c": 9.692}, "sites": [["Ba", "4a", 0.0166, 0.2395, 0.3101], ["Co", "4a", 0.0232, 0.4497, 0.9129], ["P", "4a", 0.0361, 0.0768, 0.9049], ["O", "4a", 0.0448, 0.7368, 0.6288], ["O", "4a", 0.0498, 0.5362, 0.4456], ["O", "4a", 0.0991, 0.4743, 0.7016], ["O", "4a", 0.1448, 0.9413, 0.3947], ["F", "4a", 0.0192, 0.1716, 0.5754]], "relaxed_in": "r²SCAN+U (U = 2.3 eV on Co)", "starting_structure": "a measured one from the Crystallography Open Database"}, "values": {"refractive_index_at_long_wavelengths": 1.7, "electronic_permittivity": 2.89, "refractive_index_at_589_nm": 1.72, "refractive_index_at_589_nm_by_polarisation": {"along a": 1.72, "along b": 1.71, "along c": 1.72}, "birefringence_at_long_wavelengths": 0.011, "birefringence_at_589_nm": 0.011, "abbe_number": 62, "onset_of_direct_absorption_at_1_per_μm_eV": 4.84, "onset_above_band_gap_eV": 0.0, "onset_of_direct_absorption_at_10_per_μm_eV": 6.48, "direct_absorption_at_589_nm_per_μm": 0, "efficiency_of_an_ideal_solar_cell_0.5_μm_thick_by_direct_absorption_percent": 0.0}, "ground_state": {"method": "r²SCAN+U", "program": "dft", "energy_above_hull_meV_per_atom": 0, "magnetic_order": "antiferromagnetic"}, "notes_on_the_results": {"notes": ["Every transition is moved up by 1.18 eV, which makes the least direct gap 4.84 eV, as in HSE06. That is also its band gap.", "The transition across r²SCAN+U's least direct gap is weak: its Kane energy 2|p|²/m is 0.01 eV, as a mean over polarisations (0.02 along a, 0.02 along b and 0.00 along c). That is summed over the 4 transitions within about 0.03 eV of the lowest. No transition at that point up to 3.0 eV higher has a mean Kane energy of 1 eV.", "Some polarisation reaches 1 per μm at 4.84 eV, and each has done so by 5.12 eV. But they don't all reach it at once until 5.63 eV. By axis, it is first reached at 4.84 eV along a, 4.84 eV along b and 5.11 eV along c.", "Up to 12 eV, the mean ε₂, smoothed, has a peak of 0.63 at 6.6 eV."]}, "run_times": {"this_property": ["HSE06 single point with band energies (64 atoms, 6 k-points, bands at 1 k-point, spin-polarised): 3.1 min on 32 vCPUs (AMD EPYC).", "r²SCAN+U single point with independent-particle optics (64 atoms, 48 k-points, 264 empty bands, spin-polarised): 77 min on 32 vCPUs (AMD EPYC).", "r²SCAN+U single point with independent-particle optics (64 atoms, 48 k-points, 1 k-point for the optics, 187 empty bands, spin-polarised): 16 min on 16 vCPUs (AMD EPYC).", "Together these used 47 vCPU-hours."]}}